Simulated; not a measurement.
{"formula": "Cs(NH3)NH2", "space_group": "Pnma", "property": "band gap", "method": {"name": "HSE06, without phonons or spin–orbit coupling, but for the values that name the coupling", "program": "dft", "known_error": "In our tests on 150 semiconductors to which it gave 1 to 4 eV, HSE06 missed the measured gap by 0.3 eV on average, and was up to about 1 eV too narrow in ionic ones."}, "notes": ["HSE06's band edges were sought on its k-mesh, at points where the ground state's bands lie at or near their edges, and where its own levels pointed to a narrower gap. So a place that symmetry doesn't fix is usually taken from those bands, and is only rough.", "Coordinates of k are in the reciprocal axes of the conventional cell."], "caution": "The crystal's structure or ground state is in some doubt; see the notes after the results.", "values": {"band_gap_eV": 3.93, "gap_type": "indirect, but nearly direct", "valence_top_at": "near k = (0.3, 0, 0)", "conduction_bottom_at": "Γ", "least_direct_gap_eV": 3.95, "least_direct_gap_at": "Γ", "band_gap_with_spin_orbit_eV": 3.93}, "structure": {"cell": {"a": 7.167, "b": 5.336, "c": 9.915}, "sites": [["Cs", "4c", 0.2205, 0.25, 0.071], ["N", "4c", 0.1426, 0.25, 0.376], ["N", "4c", 0.4945, 0.25, 0.7398], ["H", "4c", 0.1252, 0.25, 0.4784], ["H", "4c", 0.1362, 0.25, 0.756], ["H", "4c", 0.2849, 0.25, 0.3667], ["H", "8d", 0.0488, 0.5933, 0.2928]], "relaxed_in": "r²SCAN", "starting_structure": "a calculated one from the Materials Project"}, "ground_state": {"method": "r²SCAN", "program": "dft", "energy_above_hull_meV_per_atom": 0, "band_gap_eV": 3.14, "magnetic_order": "none"}, "notes_on_the_results": {"notes": ["At their nearest, the two edges' k-points lie 0.26 Å⁻¹ apart.", "Spin–orbit coupling doesn't change the gap in r²SCAN on this structure, and so is taken not to change HSE06's.", "The remaining notes are on the crystal's structure and ground state.", "Learned potentials relaxed some other structures of this formula and put them higher, and DFT didn't calculate them, so one may still be lower."]}, "run_times": {"this_property": ["HSE06 single point with band energies (32 atoms, 18 k-points, bands at 8 k-points): 15 s on 16 vCPUs (AMD EPYC).", "r²SCAN+SOC single point with band energies (32 atoms, 36 k-points, with a search for the band edges over many further k-points): 10 s on 16 vCPUs (AMD EPYC).", "Together these used 6.7 vCPU-minutes.", "Of these, the runs added for a study of the band edges with spin–orbit coupling (methods run: r²SCAN+SOC) used 2.7 vCPU-minutes.", "A calculation may also rest on runs that weren't added for it."]}}